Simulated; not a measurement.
{"formula": "Y3MgRhIr2Zn2", "space_group": "Amm2", "property": "relaxed structure and formation energy", "method": {"name": "r²SCAN", "program": "our DFT code", "known_error": "On alloys and other crystals with few anions or none in our tests, it missed measured formation enthalpies by 0.05 eV per atom and volumes by 1.5% on average. Its competing phases and elements may have used any of our builds. Put on one zero, their energies agreed within 0.13 meV per atom in nine of ten, but about one magnetic run in fifty ended in another state."}, "notes": ["A learned potential took the relaxation's first steps, and DFT finished it. No distortion of lower symmetry was looked for, except any that an order of spins or orbitals brings, so the crystal may be unstable against one.", "The values with spin–orbit coupling rest on a further run, with no atom moved. All the others leave it out. In our tests on six compounds, our DFT code and VASP differed by 0.01 eV per atom on average in the coupling's effect on the formation energy.", "The hull is built from a list of measured and predicted phases of these elements, in the same method. Most of those were relaxed by a learned potential and then loosely by DFT, which in a few left the potential's cell as it was.", "In our tests the cohesive energies of 22 transition metals missed by 0.4 eV per atom on average, and a compound carries its elements' errors in proportion.", "The states at the Fermi level are averaged over about 0.1 eV.", "A label such as Y1 counts that element's sites, in the structure's order.", "The formation energy is relative to hcp Y (ferromagnetic in r²SCAN, unlike the real metal; the moments lower that metal by about 40 meV per Y atom), hcp Mg, fcc Rh, fcc Ir and hcp Zn.", "Our list of phases has no other structure of this formula, so none was compared."], "values": {"formation_energy_eV_per_atom": -0.732, "energy_above_hull_meV_per_atom": 7, "cohesive_energy_eV_per_atom": 4.81, "band_gap_eV": 0.0, "states_at_fermi_level_per_eV_per_atom": 0.48, "unenhanced_sommerfeld_coefficient_mJ_per_K2_per_mol_of_atoms": 1.12, "density_g_per_cm3": 8.68, "volume_Å3_per_atom": 19.32, "magnetic_order": "none", "formation_energy_with_spin_orbit_eV_per_atom": -0.715, "band_gap_with_spin_orbit_eV": 0.0, "states_at_fermi_level_with_spin_orbit_per_eV_per_atom": 0.47, "dimensions_of_bonding": 3, "is_polar": true, "nearest_neighbours_Å": {"Rh–Zn": 2.62, "Mg–Rh": 2.65, "Ir–Zn": 2.73, "Y–Rh": 2.77, "Y–Ir": 2.89}, "neighbours": {"Y1": "1 Rh at 2.77 Å, 4 Ir at 2.94 Å, 4 Zn at 3.20 Å, 2 Mg at 3.25 Å and 2 Y at 3.66 Å", "Y2": "4 Ir (2 at 2.89 and 2 at 2.93 Å), 1 Rh at 3.02 Å, 4 Zn (2 at 3.11 and 2 at 3.22 Å), 2 Mg at 3.27 Å and 3 Y (1 at 3.66 and 2 at 3.69 Å)", "Mg": "2 Rh at 2.65 Å, 2 Ir at 2.78 Å, 2 Zn at 2.97 Å and 6 Y (2 at 3.25 and 4 at 3.27 Å)", "Rh": "4 Zn at 2.62 Å, 2 Mg at 2.65 Å and 3 Y (1 at 2.77 and 2 at 3.02 Å)", "Ir": "2 Zn at 2.73 and 2.76 Å, 1 Mg at 2.78 Å and 6 Y (2 at 2.89, 2 at 2.93 and 2 at 2.94 Å)", "Zn": "2 Rh at 2.62 Å, 2 Ir at 2.73 and 2.76 Å, 1 Mg at 2.97 Å, 1 Zn at 3.06 Å and 6 Y (2 at 3.11, 2 at 3.20 and 2 at 3.22 Å)"}, "shortest_distances_of_other_pairs_Å": {"Mg–Mg": 3.95, "Rh–Rh": 3.95, "Ir–Ir": 3.95}, "lowest_mixture_of_other_formulas": [{"formula": "YMgIr", "space_group": "Pnma", "share_of_atoms": 0.333, "formation_energy_eV_per_atom": -0.714, "structure_is_from": "OQMD"}, {"formula": "YIrZn", "space_group": "Pnma", "share_of_atoms": 0.333, "formation_energy_eV_per_atom": -0.75, "structure_is_by_analogy": true}, {"formula": "YRhZn", "space_group": "Pnma", "share_of_atoms": 0.333, "formation_energy_eV_per_atom": -0.753, "structure_is_from": "the Materials Project"}], "energy_above_that_mixture_meV_per_atom": 7}, "structure": {"cell": {"a": 3.953, "b": 12.367, "c": 7.115}, "sites": [["Y", "2a", 0, 0, 0], ["Y", "4d", 0, 0.21, 0.3955], ["Mg", "2b", 0.5, 0, 0.3623], ["Rh", "2a", 0, 0, 0.6113], ["Ir", "4e", 0.5, 0.1666, 0.1007], ["Zn", "4e", 0.5, 0.1238, 0.7194]], "relaxed_in": "r²SCAN", "before_relaxation": {"source": "a calculated one from the Open Quantum Materials Database", "space_group": "Amm2", "cell": {"a": 3.975, "b": 12.443, "c": 7.179}, "sites": [["Y", "2a", 0, 0, 0], ["Y", "4d", 0, 0.2095, 0.3957], ["Mg", "2b", 0.5, 0, 0.3594], ["Rh", "2a", 0, 0, 0.6086], ["Ir", "4e", 0.5, 0.1663, 0.1009], ["Zn", "4e", 0.5, 0.1242, 0.7207]]}}, "notes_on_the_results": {"notes": ["No lower state came from starting with parallel or opposed spins."]}, "run_times": {"relaxation_and_ground_state": ["The learned potential PET-MAD, first guess at the structure, which DFT may not use (9 atoms): 15 s on 4 vCPUs (AMD EPYC).", "Our DFT code, r²SCAN single point, 9 runs (9 atoms): from 15 s (240 k-points, light settings) to 38 s (540 k-points) on 4 vCPUs (AMD EPYC), summing to 3.6 min.", "Our DFT code, r²SCAN single point, 4 runs (18 atoms, spin-polarised, light settings): from 19 s (120 k-points) to 23 s (96 k-points) on 16 vCPUs (AMD EPYC), summing to 83 s.", "Our DFT code, r²SCAN relaxation, 2 runs (9 atoms, 5 steps): 11 s (224 k-points) and 20 s (540 k-points) on 16 vCPUs (AMD EPYC).", "Our DFT code, r²SCAN single point with band energies (9 atoms, 240 k-points, bands at 226 k-points): 13 s on 16 vCPUs (AMD EPYC).", "Our DFT code, r²SCAN single point with density of states (9 atoms, 128 k-points, 1,024-point k-mesh for the density of states): 11 s on 16 vCPUs (AMD EPYC).", "Our DFT code, r²SCAN+SOC single point with density of states (9 atoms, 128 k-points, 1,024-point k-mesh for the density of states): 36 s on 16 vCPUs (AMD EPYC).", "Together these used 62 vCPU-minutes."]}}